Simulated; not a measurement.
{"formula": "Ag2In2SeS3", "space_group": "C2", "property": "point defect", "of": {"defect": "Ag on In's site"}, "method": {"name": "r²SCAN+rVV10 supercell at one k-point, searched from several starting structures in PBEsol, corrected for its size, and set against HSE06's band edges", "program": "VASP 6.6.1, with our DFT code for the band edges and the permittivity, and pydefect 0.10.1 for the correction", "known_error": "This sort of defect wasn't checked systematically, but donors' levels deeper than 0.1 eV were 0.4 eV from measured ones on average, and anion vacancies' 0.6 eV; formation energies were 0.5 eV off for Schottky and Frenkel pairs, nearly all in halides, and a like calculation of neutral oxygen vacancies was 0.8 eV off."}, "notes": ["Charges from +4 to −4 were calculated, in a supercell of 48 atoms whose images lie 10.9 Å apart. There, at one mean-value k-point, away from Γ, VASP relaxed 26 defect structures with PBEsol, and then, with r²SCAN+rVV10, the best at each charge that the defect held. A relaxation stops, often at its first step in the second functional, once it is predicted to gain under 4 meV more in the first or 8 meV in the second, and that gain is counted. One that runs out of steps may have up to 50 meV left. The size correction (after Kumagai and Oba) uses a static permittivity of 9.8 to 10.5 by axis.", "The remaining notes are on the crystal's structure and ground state.", "r²SCAN+rVV10 puts Cu's and Ag's filled d levels too high, so such a compound's gap is typically 0.6 to 1.1 eV too narrow, and can close."], "caution": "Some of these results are doubtful; see the notes after them.", "values": {"host_band_gap_eV": 1.34, "stable_charges": [0, -1, -2], "further_charges_may_be_stable": true, "transition_levels": [{"charges": "0/-1", "above_valence_band_eV": null, "below_conduction_band_eV": null}, {"charges": "-1/-2", "above_valence_band_eV": 1.13, "below_conduction_band_eV": 0.22}], "formation_energy_with_fermi_level_at_valence_band_top_eV": {"0": 1.76, "-1": 2.0, "-2": 3.12}, "formation_energy_with_fermi_level_in_mid_gap_eV": 1.32, "growth_for_these_energies": {"favours_the_defect": "most", "chemical_potentials_from_elements_at_0_K_eV": {"Ag": -0.16, "In": -1.73}, "in_equilibrium_with": ["the phases into which the crystal would decompose, in its place", "solid Ag₂Se from the Materials Project", "solid AgInSe₂ from the Materials Project", "solid AgSe₂ (structure by analogy)"]}, "opposite_growth": {"chemical_potentials_from_elements_at_0_K_eV": {"Ag": 0.0, "In": -1.25}, "in_equilibrium_with": ["the phases into which the crystal would decompose, in its place", "elemental Ag", "solid Ag₂Se from the Materials Project", "solid AgInSe₂ from the Materials Project"], "adds_to_formation_energy_eV": 0.32}, "unpaired_electrons": {"0": 2, "-1": 1, "-2": 0}}, "structure": {"cell": {"a": 12.827, "b": 5.879, "c": 5.974, "beta": 117.4}, "sites": [["Ag", "4c", 0.1346, 0, 0.8647], ["In", "4c", 0.1251, 0.4866, 0.377], ["Se", "2a", 0, 0.7459, 0], ["S", "2b", 0, 0.2502, 0.5], ["S", "4c", 0.2479, 0.2338, 0.2631]], "relaxed_in": "r²SCAN+rVV10", "starting_structure": "a calculated one from the Open Quantum Materials Database"}, "ground_state": {"method": "r²SCAN+rVV10", "program": "our DFT code", "energy_above_hull_meV_per_atom": 7, "magnetic_order": "none"}, "notes_on_the_results": {"notes": ["Aligned by the mean electrostatic potential, HSE06's valence-band top lies 0.43 eV below r²SCAN+rVV10's, and its conduction-band bottom 0.23 eV above r²SCAN+rVV10's, whose gap is 0.68 eV with the supercell's settings. Unless it is said below, a deep level stays put while those edges move, so its depth changes by that edge's shift.", "At a charge of 0 the hole has a wide orbital made of the band's own states, so that hole's energy is counted from the valence-band top, and moves with it from r²SCAN to HSE06. It isn't clear whether one of its orbitals shifts with a band edge from r²SCAN to HSE06, which leaves its donor level and its acceptor level unsettled.", "At a charge of −2, it has 3 S at 2.50 Å and 1 Se at 2.63 Å, where In had 3 S at 2.48 Å and 1 Se at 2.58 Å. At a charge of −1, with one unpaired electron and 46% of the atoms' spin on one Se, one Ag and two S, it has 3 S at 2.47 to 2.50 Å and 1 Se at 2.61 Å, where In had 3 S at 2.48 Å and 1 Se at 2.58 Å. At a charge of 0, with two unpaired electrons and 46% of the atoms' spin on one Ag, one Se and three S, it has 3 S at 2.47 Å and 1 Se at 2.60 Å, where In had 3 S at 2.48 Å and 1 Se at 2.58 Å.", "These energies put the crystal 7 meV per atom above its competing phases of other formulas, which is within the functional's error, so it is taken as level with them, which narrows the chemical potentials' range or fixes them.", "The following capture's numbers are only for information, and aren't settled, since a carrier has a wide orbital, which so small a cell confines. At a charge of 0 the defect can capture an electron from the conduction-band bottom, which frees 1.11 eV. The atoms then move, by 1.8 amu^½ Å in mass-weighted distance, and give 0.09 eV to phonons, so the emission peaks at 1.02 eV. Of that relaxation, 0.06 eV is the correction for the cell's size, mostly for the ions' polarisation beyond it. The motion and its forces are only those within the cell. They relax too little within the cell for the phonons' energy to be told from noise, but by a classical estimate the band is 0.16 eV wide at half its height at 300 K. As it came, that energy is 26 meV, for a Huang–Rhys factor of 3.4, which is only for information. The two states' parabolas cross 2.9 eV up, which is the classical barrier to capture without light. Any error in HSE06's gap passes into these energies.", "Where Ag has a partly filled d or f shell, its levels are less sure, since r²SCAN misplaces such a shell. That near the conduction-band bottom, and at so high a charge, (−1/−2) may not lie in the gap at all, given the error of the correction for the cell's size.", "These further numbers aren't settled. At a charge of −1 the search for a trapped hole found one that is bound by 1.04 eV, but only 23% of it lies on its leading atom. The distortion that traps the hole costs 0.10 eV, so that its light would peak at 0.21 eV.", "These numbers aren't settled, and are only for information. With the Fermi level at the valence-band top, the formation energy came out at 2.74 eV at a charge of +2 and 1.90 eV at +1. Counted from the valence-band top, the runs put the level (0/−1) at 0.24 eV.", "With the Fermi level at the valence-band top, the formation energy is 4.39 eV at a charge of +4 and 3.44 eV at +3. By these runs those charges are never stable, and in a larger cell the defect may not keep them.", "The level (−1/−2) lies inside r²SCAN's own conduction band, and would leave the gap if it moved with that edge to HSE06's. The depth of the level (−1/−2) is nearly all the valence-band top's move to HSE06's and the size correction, so it may in truth be shallow. Each charge's spin was chosen at a k-point that splits degenerate levels, and in PBEsol unless another came close there, so a higher one may be the true one. Only the nearest neighbours are listed, so longer bonds may be left out."]}, "run_times": {"this_property": ["Our DFT code, r²SCAN single point, 2 runs (8 atoms): 11 s (48 k-points) and 28 s (200 k-points) on 4 vCPUs (AMD EPYC).", "Our DFT code, r²SCAN single point with band energies (8 atoms, 128 k-points, bands at 194 k-points): 14 s on 16 vCPUs (AMD EPYC).", "Our DFT code, r²SCAN single point with band energies, 2 runs (8 atoms): 16 s (128 k-points, bands at 5 k-points) and 19 s (5×5×5 k-mesh, bands at 4 k-points) on 4 vCPUs (AMD EPYC).", "Our DFT code, HSE06 single point with band energies (8 atoms, 75 k-points, bands at 1 k-point): 1.7 min on 16 vCPUs (AMD EPYC).", "Our DFT code, r²SCAN DFPT Γ-point phonons, permittivity and Born charges with their ground state (8 atoms, 200 k-points, further k-points of its own for the field's response): 1.9 min on 16 vCPUs (AMD EPYC).", "pydefect, finite-size charge corrections, 34 runs: 2 to 4 s each on 4 vCPUs (AMD EPYC), summing to 93 s.", "Its runs, timed or not, include those on the perfect crystal, and any on an element, but not those behind its hull of competing phases."]}}